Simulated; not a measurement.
{"formula": "Na2PdC2", "space_group": "P-3m1", "property": "Seebeck coefficient against doping and temperature", "of": {"carriers": "electrons"}, "method": {"name": "Boltzmann equation at a constant relaxation time, on HSE06's bands with spin–orbit coupling, as our own script fitted them to its levels and r²SCAN's", "program": "The DFT code and BoltzTraP2 26.3.1", "known_error": "In our tests on 16 doped crystals with gaps under 1 eV in r²SCAN, it missed 66 measured coefficients by 20 μV/K in the median, and nine in ten by under 70."}, "notes": ["BoltzTraP2 interpolated the bands from 462 k-points that symmetry leaves distinct, and misses further points near the edges by about 3 meV.", "Each mass is that of one parabolic band with as many electrons and the same conductivity or Seebeck coefficient.", "The values without an axis are for grains of all orientations side by side.", "While one sign of carrier conducts, the coefficient depends on how the relaxation time changes with energy, and not on its length. The second set of values has scattering in proportion to the density of states, which in doped crystals missed measurements by more, nearly always falling short, and sometimes had the wrong sign.", "The highest power factor is sought among the dopings of 10¹⁷ to 10²¹ per cm³ that give the coefficient the carriers' own sign, and leave the Fermi level within 0.5 eV of the gap.", "Doping only moves the Fermi level in the static crystal's bands, which is crude at 10²¹ per cm³. Phonon drag and polarons are left out, and whether the crystal can be so doped or so heated isn't calculated.", "The remaining notes are on the crystal's structure and ground state.", "In an intermetallic compound, boride, carbide or silicide of a transition metal, the gap in r²SCAN can be too wide as well as too narrow."], "caution": "Some of these results are doubtful; see the notes after them.", "values": {"net_doping_per_cm3": [1e+18, 1e+19, 1e+20, 1e+21], "seebeck_coefficient_microvolt_per_K": {"300 K": [-432, -239, -84, -21], "600 K": [-523, -327, -148, -42], "900 K": [-578, -381, -194, -62]}, "seebeck_coefficient_with_scattering_by_density_of_states_microvolt_per_K": {"300 K": [-382, -194, -54, -6], "600 K": [-472, -277, -104, -13], "900 K": [-524, -327, -144, -24]}, "seebeck_coefficient_by_axis_microvolt_per_K": {"a": {"300 K": [-433, -240, -84, -20], "600 K": [-524, -328, -148, -39], "900 K": [-578, -381, -193, -57]}, "c": {"300 K": [-431, -238, -84, -22], "600 K": [-523, -326, -147, -45], "900 K": [-578, -381, -194, -67]}}, "conductivity_over_relaxation_time_1e18_per_ohm_m_s": {"300 K": [0.11, 1.1, 10, 79], "600 K": [0.1, 1.0, 9.9, 78], "900 K": [0.098, 0.98, 9.5, 77]}, "conductivity_over_relaxation_time_by_axis_1e18_per_ohm_m_s": {"a": {"300 K": [0.083, 0.82, 7.8, 60], "600 K": [0.079, 0.79, 7.6, 59], "900 K": [0.075, 0.75, 7.3, 57]}, "c": {"300 K": [0.16, 1.6, 15, 120], "600 K": [0.15, 1.5, 14, 120], "900 K": [0.14, 1.4, 14, 120]}}, "undoped_seebeck_coefficient_microvolt_per_K": {"900 K": -540}, "undoped_seebeck_coefficient_with_scattering_by_density_of_states_microvolt_per_K": {"900 K": -846}, "undoped_seebeck_coefficient_by_axis_microvolt_per_K": {"a": {"900 K": -540}, "c": {"900 K": -540}}, "undoped_conductivity_over_relaxation_time_1e18_per_ohm_m_s": {"900 K": 0.0022}, "undoped_conductivity_over_relaxation_time_by_axis_1e18_per_ohm_m_s": {"a": {"900 K": 0.0017}, "c": {"900 K": 0.0032}}, "undoped_carriers_of_each_sign_per_cm3": {"900 K": 1.8e+16}, "fermi_level_above_the_conduction_band_bottom_eV": {"300 K": [-0.07, 0.0, 0.11, 0.49], "600 K": [-0.19, -0.06, 0.1, 0.49], "900 K": [-0.33, -0.15, 0.06, 0.48]}, "conductivity_mass_in_electron_masses": {"300 K": [0.26, 0.26, 0.28, 0.35], "600 K": [0.27, 0.27, 0.28, 0.36], "900 K": [0.29, 0.29, 0.3, 0.37]}, "seebeck_mass_in_electron_masses": {"300 K": [0.62, 0.62, 0.63, 0.7], "600 K": [0.63, 0.63, 0.64, 0.7], "900 K": [0.64, 0.64, 0.65, 0.7]}, "highest_power_factor_over_relaxation_time_1e10_W_per_m_K2_s": {"300 K": 7.9, "600 K": 22, "900 K": 39}, "doping_at_that_power_factor_per_cm3": {"300 K": 4e+19, "600 K": 1e+20, "900 K": 2e+20}, "seebeck_coefficient_at_that_power_factor_microvolt_per_K": {"300 K": -134, "600 K": -133, "900 K": -138}, "gap_of_these_bands_eV": 1.49}, "structure": {"cell": {"a": 4.44, "c": 5.245}, "sites": [["Na", "2d", "1/3", "2/3", 0.2812], ["Pd", "1a", 0, 0, 0], ["C", "2c", 0, 0, 0.3799]], "relaxed_in": "r²SCAN", "starting_structure": "a calculated one from the Materials Project"}, "ground_state": {"method": "r²SCAN", "program": "dft", "energy_above_hull_meV_per_atom": 23, "magnetic_order": "none"}, "notes_on_the_results": {"notes": ["The bands are r²SCAN's, corrected by a fit to HSE06's own levels at 84 k-points. Near the edges the fit misses a point that is left out of it by about 9 meV, on average.", "The bands have a gap of 1.49 eV, against a gap of 0.93 eV in r²SCAN with spin–orbit coupling.", "Within 0.3 eV of their bottom, the conduction bands have minima at L (3 valleys). Near the valence band's top the fit misses one of HSE06's own levels by 52 meV. Valleys with a barrier of under 15 meV between them count as one.", "The undoped values hang on the gap, and the coefficient above all on the assumption that electrons and holes have the same relaxation time. At 900 K they hold only for a perfect crystal, since a real one's defects can outnumber so few carriers. At 900 K the coefficient can be tens of μV/K off, since the sums count no state over 18 kT from the Fermi level. At 300 and 600 K the gap is too wide for the sums to give them."]}, "run_times": {"this_property": ["r²SCAN+SOC single point with band energies, 4 runs (5 atoms, 5×5×5 k-mesh): from 11 s (bands at 34 k-points) to 22 s (bands at 60 k-points) on 4 vCPUs (Intel Xeon), summing to 62 s.", "r²SCAN+SOC single point with band energies, 2 runs (5 atoms, 5×5×5 k-mesh): 18 s (bands at 255 k-points) and 20 s (bands at 228 k-points) on 16 vCPUs (Intel Xeon).", "Gaussian-process model of a hybrid's correction to the bands, 4 runs: 2 s each on 4 vCPUs (AMD EPYC), summing to 8 s.", "HSE06+SOC single point with band energies, 3 runs (5 atoms, 100 k-points, light settings): from 20 s to 48 s (both of those: bands at 20 k-points) on 16 vCPUs, summing to 91 s.", "BoltzTraP2, band interpolation and Boltzmann transport (5 atoms, 5 bands, 462 irreducible k-points): 10 s on 4 vCPUs (AMD EPYC).", "BoltzTraP2, band interpolation and search for valleys (5 atoms, 5 bands, 462 irreducible k-points): 7 s on 4 vCPUs (AMD EPYC).", "Together these used 40 vCPU-minutes."]}}